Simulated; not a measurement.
{"material": "amorphous Si₃₉Ge₂₆Te₃₅", "nominal_atomic_percent": {"Ge": 26.0, "Si": 39.0, "Te": 35.0}, "how_its_cells_were_made": "A learned potential (a NEP) cooled 6 melts of about 100 atoms (starting temperature 1200 K) at 0.7 K/ps, under 0.3 GPa, and another, PET-MAD, annealed them. VASP, in r²SCAN+rVV10 without spin, then relaxed each glass's atoms and volume at 0 K. The melts were cooled under a load, which was chosen to bring six trial glasses near their measured densities. So fast a quench leaves more disorder than a real glass has, and the composition may really crystallise or unmix.", "cells": 6, "density": {"method": "The volume that VASP's r²SCAN+rVV10 gave after the learned potential's quench.", "known_error": "It was about 4% under the measured density in 32 chalcogenide glasses and films.", "g_per_cm3": 4.42}, "thermal_conductivity": {"method": "Calculated by the harmonic theory of Allen and Feldman, in r²SCAN+rVV10 without spin, by our plane-wave PAW DFT code. That relaxed each cell's atoms again at its volume, to 0.003 eV/Å, and found its force constants by perturbation theory, at 300 eV and Γ. They were interpolated to 4×4×4 wavevectors, with the long-ranged forces of the Born charges. Those forces are left out in cells 1, 2, 4, 5 and 6, where the filled and empty levels at that k-point, which may be a defect's, lie within 0.5 eV, and the levels there are smeared by 0.05 eV. A mode's diffusivity sums its couplings to the others by the heat flux, and we gave that sum's delta function a Gaussian's standard deviation of 0.51 to 0.53 meV, which is four spacings of the lower half of the modes. The modes have Bose–Einstein statistics, and the structure is frozen at every temperature. Anharmonicity, the long free paths of sound waves, any electrons' heat and a film's interfaces are left out.", "known_error": "It usually reads low, and it failed its check on changes. For about 35 chalcogenide glasses and films at room temperature, it gave a median of about 0.75 of the measured value, and 0.6 to 1.15 for eight in ten. Most bulk selenides read about 0.7, as did Ge₂Sb₂Te₅, the best-measured film, while one laboratory's films and two Te-rich glasses mostly read high. It followed the changes among bulk Ge–Ga–Se glasses, but among like tellurides it did worse than assuming none. Other temperatures are unchecked, and many such glasses soften or crystallise below 600 K.", "numerical_tests": "In tests on about ten chalcogenide cells, another k-point moved the value at 300 K by up to 4%, and the recommended 500 eV by about 1% at most. Leaving out the Born charges' forces lowered it by 2 to 6%. VASP's force constants, with our own sum, gave 7% more in one cell. Twice the atoms moved GeSe₂'s by −1 ± 3%.", "at_300_k_w_per_m_k": 0.178, "its_standard_error_over_the_cells": 0.002, "by_cell_at_300_k_w_per_m_k": {"1": 0.182, "2": 0.175, "3": 0.174, "4": 0.183, "5": 0.179, "6": 0.175}, "thermal_diffusivity_at_300_k_mm2_per_s": 0.133, "by_temperature_w_per_m_k": {"100 K": 0.152, "150 K": 0.166, "200 K": 0.172, "250 K": 0.176, "300 K": 0.178, "400 K": 0.18, "500 K": 0.181, "600 K": 0.182}}, "minimum_thermal_conductivity": {"method": "Cahill and Pohl's formula, for comparison, with the speeds of sound from Voigt's averages of VASP's r²SCAN+rVV10 elastic constants. For those a learned potential proposed how the ions follow a strain.", "known_error": "It reads high. For about 35 chalcogenides, the value at 300 K was a median 1.3 times the measured one, and 1.1 to 2.1 for eight in ten. Such cells' Young's moduli average about 14% under the measured ones, so the speeds are probably a little low.", "longitudinal_and_transverse_speeds_km_per_s": [3.43, 1.97], "at_300_k_w_per_m_k": 0.43, "at_high_temperature_w_per_m_k": 0.45}, "thermodynamics": {"method": "Our harmonic sums over the same r²SCAN+rVV10 modes of our DFT code, at constant volume.", "known_error": "They weren't checked against measurements. They leave out anharmonicity, expansion, the glass transition and the configurational entropy.", "heat_capacity_j_per_g_k": {"100 K": 0.195, "150 K": 0.244, "200 K": 0.273, "250 K": 0.291, "300 K": 0.303, "400 K": 0.316, "500 K": 0.322, "600 K": 0.326}, "vibrational_entropy_at_300_k_j_per_k_and_mole_of_atoms": 34.8, "zero_point_energy_mev_per_atom": 36.7}, "vibrations": {"method": "Our sums over the same harmonic r²SCAN+rVV10 modes and Allen–Feldman diffusivities of our DFT code, with the cells pooled. A participation ratio is 1 where all atoms share a mode's energy equally.", "known_error": "They weren't checked against measurements. In four cells of various glasses, VASP's wavenumbers agreed within about 5 cm⁻¹ (root mean square). So small a cell describes the lowest band poorly, and overstates a localised mode's participation ratio.", "columns": ["per cent of the modes", "their mean diffusivity in mm²/s", "per cent of the conductivity at 300 K", "their mean participation ratio at Γ", "per cent of the infrared intensity at Γ, by the Born charges of cell 3"], "by_wavenumber_per_cm": {"0 to 50": [10.1, 0.353, 29.4, 0.21, 7.0], "50 to 100": [25.1, 0.2, 41.3, 0.33, 10.2], "100 to 150": [13.3, 0.123, 13.2, 0.29, 8.1], "150 to 200": [10.8, 0.084, 7.1, 0.22, 13.1], "200 to 250": [7.5, 0.057, 3.2, 0.16, 9.0], "250 to 300": [5.6, 0.035, 1.4, 0.14, 8.1], "300 to 350": [8.3, 0.035, 2.0, 0.1, 18.0], "350 to 400": [8.9, 0.028, 1.6, 0.09, 18.2], "400 to 450": [4.7, 0.015, 0.4, 0.08, 3.7], "450 to 500": [4.5, 0.014, 0.4, 0.07, 2.8], "500 to 550": [1.2, 0.003, 0.0, 0.04, 1.6]}}, "run_times": ["r²SCAN+rVV10 relaxation, perturbation theory and Allen–Feldman sums in our DFT code, 5 runs (100 atoms): 642 to 696 s each on 16 vCPUs (AMD EPYC).", "r²SCAN+rVV10 relaxation, perturbation theory with a field and Allen–Feldman sums in our DFT code (100 atoms): 741 s on 16 vCPUs (AMD EPYC)."]}